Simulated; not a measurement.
{"formula": "YB3O6", "space_group": "Ibam", "property": "surface energy and band edges", "of": {"face": "(0 1 1)", "termination": "O, with O at 0.61 Å and B at 0.76 Å beneath it as cut"}, "method": {"name": "r²SCAN on a slab, with HSE06 for the band edges that are marked so", "program": "dft", "known_error": "In our tests on ten faces, ionisation energies were on average 0.4 eV off in HSE06 and 0.8 in r²SCAN, and up to 1.1 and 1.7 too low (MgO), and seven faces' affinities 0.3 and 0.4 eV off on average, and up to 0.9 and 1.2; the surface energy is untested."}, "notes": ["The cut parts groups that share a corner in the crystal, and leaves the bridging O on only one of them. Such a face may bond again in a way that wasn't found, and lie much lower.", "The band edges are the crystal's own, and leave out the face's states in the gap.", "The cut breaks 5.8 B–O (1.39 Å) and 5.8 Y–O (2.38 Å) bonds per nm², for the two new faces together.", "The slab is bare and stoichiometric. A learned potential (PET-OMat) chose its cut and starting positions, from which r²SCAN relaxed it, with its middle held. A reconstruction may have been missed.", "The remaining notes are on the crystal's structure and ground state.", "The gap in r²SCAN is typically 20 to 30% too narrow, by our tests."], "structure": {"cell": {"a": 6.063, "b": 8.327, "c": 7.759}, "sites": [["Y", "4a", 0, 0, 0.25], ["B", "4b", 0.5, 0, 0.25], ["B", "8j", 0.1199, 0.3142, 0], ["O", "8j", 0.0664, 0.1588, 0], ["O", "16k", 0.1529, 0.3997, 0.1519]], "relaxed_in": "r²SCAN", "starting_structure": "a calculated one from the Alexandria database", "slab": {"atoms": 60, "thickness_A": 17.0, "surface_cell": {"a": 6.06, "b": 6.45, "gamma": 62.0}}}, "values": {"surface_energy_J_per_m2": 0.92, "ionisation_energy_eV": 7.99, "electron_affinity_eV": 2.35, "ionisation_energy_hse06_eV": 8.9, "electron_affinity_hse06_eV": 1.97, "gap_at_face_eV": 5.08, "filled_surface_states_above_valence_top_eV": 0.56, "tensile_surface_stress_averaged_over_directions_N_per_m": 2.3, "outer_atoms_move_out_from_slab_middle_A": {"O": 0.01}}, "ground_state": {"method": "r²SCAN", "program": "dft", "energy_above_hull_meV_per_atom": 0, "magnetic_order": "none"}, "notes_on_the_results": {"notes": ["Relaxing forms new B–O bonds of 1.42 Å in place of severed ones."]}, "run_times": {"this_property": ["The learned potential PET-OMat, first guess at the structure, which DFT may not use (20 atoms): 11 s on 4 vCPUs (AMD EPYC).", "The learned potential PET-OMat, screening and relaxations of candidate slabs, 3 runs (at most 128 atoms): from 4.7 min (1 face) to 22 min (12 faces) on 16 vCPUs (AMD EPYC), summing to 32 min.", "r²SCAN relaxation in a fixed cell, 6 runs (cell with vacuum): from 15 s (40 atoms, 9 k-points, 7 steps) to 42 s (120 atoms, 6 k-points, 6 steps) on 16 vCPUs (AMD EPYC), summing to 2.5 min.", "r²SCAN single point, 7 runs (cell with vacuum): from 11 s (60 atoms, 12 k-points) to 25 s (60 atoms, 16 k-points) on 16 vCPUs (AMD EPYC), summing to 2.0 min.", "r²SCAN single point, 5 runs: from 13 s (20 atoms, 72 k-points) to 23 s (60 atoms, 4 k-points, cell with vacuum) on 4 vCPUs (AMD EPYC), summing to 89 s.", "r²SCAN single point with band energies, 3 runs (cell with vacuum): from 35 s (60 atoms, 16 k-points, bands at 20 k-points) to 44 s (120 atoms, 9 k-points, bands at 16 k-points) on 16 vCPUs (AMD EPYC), summing to 1.9 min.", "r²SCAN single point with band energies, 2 runs (20 atoms, bands at 1 k-point): 6 s (3×3×3 k-mesh) and 6 s (45 k-points) on 4 vCPUs (AMD EPYC).", "HSE06 single point with band energies (20 atoms, 3×3×3 k-mesh, bands at 1 k-point): 13 s on 16 vCPUs (AMD EPYC).", "HSE06 single point, 3 runs (4 k-points, cell with vacuum): from 27 s (40 atoms) to 65 s (80 atoms) on 16 vCPUs (AMD EPYC), summing to 2.1 min.", "Together these used 11 vCPU-hours.", "These runs were for 3 cuts of its faces together."]}}